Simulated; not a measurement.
{"formula": "CsPbCl3", "space_group": "Pm-3m", "property": "the elastic constants, and the bulk, shear and Young's moduli", "method": {"name": "small strains, starting from the crystal as relaxed in optB88-vdW", "program": "VASP 6.6.1", "run_in": "optB88-vdW", "as_run": ["VASP strained the relaxed crystal, in optB88-vdW."], "in_general": "The cell is strained slightly along each independent direction, its atoms are relaxed, and the elastic constants are read from the stresses, in the ground state's own method and magnetic order. The moduli are Hill's means for a dense polycrystal at 0 K. They say how a perfect crystal gives at first, and nothing of when it yields or breaks. Our DFT code, VASP or ABINIT gives the forces and stresses, and our own scripts fit the constants to them. Outside our DFT code they also relax the atoms, and they correct VASP's stress for its cutoff."}, "notes": ["VASP strained the relaxed crystal, in optB88-vdW."], "caution": "Some of these results are doubtful; see the notes after them.", "values": {"bulk_modulus_in_GPa": 25, "shear_modulus_in_GPa": 10, "Young's_modulus_in_GPa": 27}, "structure": {"cell": {"a": 5.662}, "sites": [["Cs", "1a", 0, 0, 0], ["Pb", "1b", 0.5, 0.5, 0.5], ["Cl", "3c", 0, 0.5, 0.5]], "relaxed_in": "optB88-vdW", "starting_structure": "a calculated one from the Materials Project"}, "notes_on_the_results": {"notes": ["Elastic constants in GPa (atoms relaxed under strains of about 1%): C₁₁ = 59.1, C₁₂ = 8.3, C₄₄ = 5.2.", "A polycrystal, by Hill's mean: bulk modulus 25.2 GPa, shear modulus 10.4 GPa, Young's modulus 27.5 GPa, Poisson's ratio 0.32. The crystal is so anisotropic that the mean is only a rough guide, since Reuss's and Voigt's bounds put the shear modulus between 7.6 and 13.3 GPa."]}, "run_times": {"this_calculation": ["The learned potential PET-OMat, finite-difference Hessian to precondition DFT's relaxation, 2 runs (5 atoms): 1 s each on 4 vCPUs (AMD EPYC).", "VASP, optB88-vdW relaxation in a fixed cell for the elastic constants, 2 runs (5 atoms, 5×5×5 k-mesh, 1 step): 36 to 39 s each on 16 vCPUs (AMD EPYC).", "Together these used 20 vCPU-minutes."]}}